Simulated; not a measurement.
{"formula": "ScAu2Sn", "space_group": "Fm-3m", "property": "orbital make-up of the electronic states", "method": {"name": "r²SCAN, with Löwdin's projections of the states", "program": "our DFT code", "known_error": "In our tests on 61 crystals, our DFT code and VASP agreed within 0.05 eV on a centre and 1 point on a share nine times in ten, but another choice of orbitals often changes a share by 10 to 60% of itself, and typically moves a centre by 0.1 eV, or by 0.3 for an early metal's d and 0.7 for a metal's p."}, "notes": ["Our DFT code projects the states on free atoms' orbitals, made orthogonal by Löwdin's method, and our own script averages over energy, so counts and shares are approximate.", "A shell's centre is the mean energy of the middle 80% of its filled states, over all its element's atoms, and its marks are the means around their 10% and 90% points. Its count includes its share of the bonds, so a formally empty shell has one too.", "Energies are from the Fermi level, and states are counted down to −12 eV, or −17 for Sc 3d, Sn 5s and Sn 5p. A shell may have gaps between its marks, so its centre is a mean and needn't be a level. Weight in a distant band can pull a mark far out, and the centre too.", "Densities of states are of both spins, and are converged to about 5%, except beside narrow peaks and in dips. Those at the Fermi level are averaged over about 0.1 eV, so beside a steep edge they take in its tail.", "The rest of the states lies in shells that aren't named, such as most elements' outer s, or in no orbital, as between the atoms. Most metals' empty p shells aren't projected on, so their neighbours' counts and shares take in part of that weight.", "The d shell of Sc is wide enough to take in part of the neighbours' states, so its weight in the filled states and at the Fermi level can be too high.", "These states are calculated without spin–orbit coupling, which would split Au 5d and Sn 5p."], "structure": {"cell": {"a": 6.795}, "sites": [["Sc", "4a", 0, 0, 0], ["Au", "8c", 0.25, 0.25, 0.25], ["Sn", "4b", 0.5, 0.5, 0.5]], "relaxed_in": "r²SCAN", "starting_structure": "a calculated one from the Alexandria database"}, "values": {"filled_shells": {"Sc 3d": {"electrons_per_atom": 1.9, "centre_eV": -2.74, "lower_mark_eV": -6.6, "upper_mark_eV": -0.4}, "Au 5d": {"electrons_per_atom": 9.6, "centre_eV": -5.29, "lower_mark_eV": -6.4, "upper_mark_eV": -3.9}, "Sn 5s": {"electrons_per_atom": 1.6, "centre_eV": -7.9, "lower_mark_eV": -10.1, "upper_mark_eV": -1.9}, "Sn 5p": {"electrons_per_atom": 3.1, "centre_eV": -4.0, "lower_mark_eV": -7.0, "upper_mark_eV": -0.9}}, "states_at_the_fermi_level_per_eV_per_atom": 0.33, "mean_states_per_eV_per_atom_in_ranges_from_the_fermi_level": {"−1.5 to 0 eV": 0.37, "−0.3 to 0 eV": 0.33, "0 to 0.3 eV": 0.38, "0 to 1.5 eV": 0.74}, "shares_at_the_fermi_level_percent": {"Sc 3d": 40, "Sn 5p": 17, "Sn 5s": 9, "Au 5d": 8, "the rest": 27}, "states_at_the_fermi_level_per_eV_per_atom_of_its_element": {"Sc 3d": 0.53, "Au 5d": 0.05, "Sn 5s": 0.12, "Sn 5p": 0.22}}, "ground_state": {"method": "r²SCAN", "program": "our DFT code", "energy_above_hull_meV_per_atom": 108, "magnetic_order": "none"}, "notes_on_the_results": {"notes": ["Within 1.5 eV of the Fermi level the density of states, per eV and atom and averaged over about 0.1 eV, is highest (2.27) at +1.45 eV. Within 1.5 eV of the Fermi level it is lowest (0.23) at +0.65 eV."]}, "run_times": {"this_property": ["Our DFT code, r²SCAN single point with density of states (4 atoms, 9×9×9 k-mesh, 17×17×17 k-mesh for the density of states): 9 s on 4 vCPUs (AMD EPYC)."]}}